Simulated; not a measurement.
{"formula": "TaAuAl", "space_group": "P4/nmm", "property": "plasma frequency and Fermi velocity", "method": {"name": "r²SCAN", "program": "The DFT code and BoltzTraP2 26.3.1", "known_error": "In our tests on 28 metals, its plasma frequencies missed the measured ones by 13% in the median and were mostly too high, most of all in the magnets Fe and FeSn, at 1.7 and 2.6 times the measured."}, "notes": ["BoltzTraP2 interpolated the bands from 192 irreducible k-points. The sums over the Fermi surface are at 300 K, without spin–orbit coupling. The plasma frequency is Drude's, unscreened. All electrons are taken to have one mean free path λ, which isn't calculated. Correlations that make electrons heavier are left out."], "structure": {"origin_choice": 2, "cell": {"a": 3.416, "c": 8.777}, "sites": [["Ta", "2c", 0.25, 0.25, 0.0715], ["Au", "2c", 0.25, 0.25, 0.396], ["Al", "2c", 0.25, 0.25, 0.7427]], "relaxed_in": "r²SCAN", "starting_structure": "a calculated one from the Alexandria database"}, "values": {"plasma_frequency_eV": 4.64, "rms_fermi_velocity_1e5_m_per_s": 5.7, "resistivity_times_mean_free_path_1e-16_ohm_m2": 13.8, "lowest_plasma_frequency_eV": 2.9, "highest_plasma_frequency_eV": 5.3, "resistivity_times_mean_free_path_along_best_axis_1e-16_ohm_m2": 10.8, "resistivity_times_mean_free_path_along_worst_axis_1e-16_ohm_m2": 31.3}, "ground_state": {"method": "r²SCAN", "program": "dft", "energy_above_hull_meV_per_atom": 86, "magnetic_order": "none"}, "notes_on_the_results": {"notes": ["The plasma frequency is 5.30 eV in the ab plane and 2.90 along c, with a root mean square of 4.64. On their own k-mesh, these sums have 0.43 states per eV and atom at the Fermi level.", "The resistivity times λ is 10.8 × 10⁻¹⁶ Ω m² in the ab plane and 31.3 along c, with a harmonic mean of 13.8."]}, "run_times": {"this_property": ["r²SCAN single point with band energies, 3 runs (6 atoms, 432 k-points): from 11 s (bands at 84 k-points) to 15 s (bands at 320 k-points) on 4 vCPUs (AMD EPYC), summing to 41 s.", "BoltzTraP2, band interpolation and Boltzmann transport, 2 runs (6 atoms, 4 bands): 6 s (84 irreducible k-points) and 6 s (192 irreducible k-points) on 4 vCPUs (Intel Xeon).", "Together these used 3.5 vCPU-minutes."]}}